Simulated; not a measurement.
{"formula": "KBBr4", "space_group": "Pmn2_1", "property": "spin–orbit splittings at the band edges", "method": {"name": "r²SCAN with spin–orbit coupling", "program": "dft", "known_error": "In our tests on 11 semiconductors with no atom heavier than tellurium, r²SCAN's split-off energies were typically 5% under the measured ones (in Carrier and Wei, arXiv:cond-mat/0403409), while its gaps are usually too narrow, and its spin splittings have had only one test against measurement (Sakano et al., arXiv:1205.3005)."}, "notes": ["The bands, and so the gap, were made self-consistent with spin–orbit coupling, with no atom moved.", "Coordinates of k are in the reciprocal axes of the conventional cell.", "The remaining notes are on the crystal's structure and ground state.", "The gap of a halide in r²SCAN+rVV10 is typically 25 to 35% too narrow, by our tests."], "caution": "The crystal's structure or ground state is in some doubt; see the notes after the results.", "structure": {"cell": {"a": 9.371, "b": 5.944, "c": 6.551}, "sites": [["K", "2a", 0, 0.2112, 0], ["B", "2a", 0, 0.8376, 0.5349], ["Br", "2a", 0, 0.1777, 0.5147], ["Br", "2a", 0, 0.7176, 0.2454], ["Br", "4b", 0.1736, 0.7346, 0.6939]], "relaxed_in": "r²SCAN+rVV10", "starting_structure": "a calculated one from the Open Quantum Materials Database"}, "values": {"r²SCAN_gap_without_the_coupling_eV": 5.17, "r²SCAN_gap_with_the_coupling_eV": 5.12, "valence_top_at": "near k = (0.08, 0.5, 0)", "conduction_bottom_at": "zone-boundary point k = (0, 0.5, 0)", "valence_spin_splitting_meV": 10, "valence_spin_splitting_coefficient_α_eV_Å": 0.12, "conduction_spin_splitting_meV": 0, "conduction_spin_splitting_coefficient_α_eV_Å": "under 0.05"}, "ground_state": {"method": "r²SCAN+rVV10", "program": "dft", "energy_above_hull_meV_per_atom": 15, "magnetic_order": "none"}, "notes_on_the_results": {"notes": ["Without the coupling, neither edge is a threefold level that lies clear of the other bands, so no split-off energy is given.", "Spins at the valence edge: the band's two branches lie 9.9 meV apart. The edge lies 0.056 Å⁻¹ from the zone-boundary point k = (0, 0.5, 0), where time reversal makes them meet, and 1.2 meV higher than the band there. Near that point they part by 2αk, with a linear coefficient α of 0.12 eV Å along [0 1 0], 0.09 along [1 0 0], and next to nothing at right angles to both. The spins turn the opposite way to k as k goes round the point, in Dresselhaus's pattern. Their component along any one axis makes up at most 70% of their squared length, with each direction of k weighted by its splitting squared. But the spin–orbit field that splits the branches keeps less to one axis than the spins do, since they follow it more fully along some axes than along others. The field's share, which is the largest α² over the sum of α² along α's three principal axes, is 65%, and counts as the overall share. Rashba's pattern makes up 4% of the spins' squared length, with the same weights.", "Spins at the conduction edge: the band's two branches lie within 1 meV of each other. Near the zone-boundary point k = (0, 0.5, 0) they have no splitting that is linear in k, or one with a coefficient under 0.05 eV Å. The fit gives about 0.013, which is too small to be resolved here.", "The remaining notes are on the crystal's structure and ground state.", "The crystal's relaxation moved far from the starting structure.", "The crystal lies 15 meV per atom above another structure of this formula, one built by analogy with a form of KGaBr₄, in space group R3c."]}, "run_times": {"this_property": ["r²SCAN single point, 2 runs (12 atoms): 8 s (24 k-points) and 10 s (96 k-points) on 4 vCPUs (Intel Xeon).", "r²SCAN single point with band energies (12 atoms, 24 k-points, bands at 67 k-points): 33 s on 16 vCPUs (Intel Xeon).", "r²SCAN single point with band energies, 2 runs (12 atoms, 24 k-points): 10 s (bands at 10 k-points) and 22 s (bands at 22 k-points) on 4 vCPUs (Intel Xeon).", "r²SCAN+SOC single point with band energies (12 atoms, 24 k-points, with a search for the band edges over many further k-points): 72 s on 16 vCPUs (Intel Xeon).", "Together these used 31 vCPU-minutes."]}}